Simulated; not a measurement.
{"formula": "PtRhSe4", "space_group": "P2/m", "property": "relaxed structure and formation energy", "method": {"name": "r²SCAN+rVV10", "program": "dft", "known_error": "On layered crystals in our tests, it missed measured formation enthalpies by 0.08 eV per atom and volumes by 1.9% on average. Its competing phases and elements may have used any of our builds. Put on one zero, their energies agreed within 0.13 meV per atom in nine of ten, but about one magnetic run in fifty ended in another state."}, "notes": ["A learned potential took the relaxation's first steps, and DFT finished it. No distortion of lower symmetry was looked for, except any that an order of spins or orbitals brings, so the crystal may be unstable against one.", "The values with spin–orbit coupling rest on a further run, with no atom moved. All the others leave it out.", "The hull is built from a list of measured and predicted phases of these elements, in the same method. Most of those were relaxed by a learned potential and then loosely by DFT, which in a few left the potential's cell as it was.", "In our tests the cohesive energies of 22 transition metals missed by 0.4 eV per atom on average, and a compound carries its elements' errors in proportion.", "The states at the Fermi level are averaged over about 0.1 eV.", "A label such as Se1 counts that element's sites, in the structure's order.", "The formation energy is relative to fcc Pt, fcc Rh and trigonal Se.", "Our list of phases has no other structure of this formula, so none was compared."], "structure": {"cell": {"a": 5.016, "b": 3.705, "c": 6.426, "beta": 90.06}, "sites": [["Pt", "1a", 0, 0, 0], ["Rh", "1f", 0, 0.5, 0.5], ["Se", "2m", 0.2554, 0, 0.663], ["Se", "2n", 0.2556, 0.5, 0.171]], "relaxed_in": "r²SCAN+rVV10", "before_relaxation": {"source": "a calculated one from the Alexandria database", "space_group": "P2/m", "cell": {"a": 5.057, "b": 3.759, "c": 6.52, "beta": 90.24}, "sites": [["Pt", "1a", 0, 0, 0], ["Rh", "1f", 0, 0.5, 0.5], ["Se", "2m", 0.2528, 0, 0.6636], ["Se", "2n", 0.2528, 0.5, 0.1719]]}}, "values": {"formation_energy_eV_per_atom": -0.466, "energy_above_hull_meV_per_atom": 18, "cohesive_energy_eV_per_atom": 4.26, "band_gap_eV": 0.0, "states_at_fermi_level_per_eV_per_atom": 0.25, "unenhanced_sommerfeld_coefficient_mJ_per_K2_per_mol_of_atoms": 0.59, "density_g_per_cm3": 8.54, "volume_Å3_per_atom": 19.9, "magnetic_order": "none", "formation_energy_with_spin_orbit_eV_per_atom": -0.463, "band_gap_with_spin_orbit_eV": 0.0, "states_at_fermi_level_with_spin_orbit_per_eV_per_atom": 0.25, "dimensions_of_bonding": 2, "is_polar": false, "nearest_neighbours_Å": {"Rh–Se": 2.47, "Pt–Se": 2.51}, "neighbours": {"Pt": "6 Se (4 at 2.51 and 2 at 2.52 Å) [PtSe₆ octahedron, angles 83 to 97°]", "Rh": "6 Se (2 at 2.47 and 4 at 2.48 Å) [RhSe₆ octahedron, angles 84 to 96°]", "Se1": "2 Rh at 2.48 Å and 1 Pt at 2.52 Å", "Se2": "1 Rh at 2.47 Å and 2 Pt at 2.51 Å"}, "shortest_distances_of_other_pairs_Å": {"Pt–Pt": 3.7, "Rh–Rh": 3.7, "Pt–Rh": 3.71}, "lowest_mixture_of_other_formulas": [{"formula": "PtSe2", "space_group": "P-3m1", "share_of_atoms": 0.5, "formation_energy_eV_per_atom": -0.443, "structure_is_from": "the Materials Project"}, {"formula": "RhSe2", "space_group": "Pnma", "share_of_atoms": 0.5, "formation_energy_eV_per_atom": -0.525, "structure_is_from": "the Materials Project"}], "energy_above_that_mixture_meV_per_atom": 18}, "notes_on_the_results": {"notes": ["Through its 6 Se, Pt shares edges with 2 Pt and 4 Rh. Through its 6 Se, Rh shares edges with 4 Pt and 2 Rh.", "The strongest bonds, judged by their lengths, form layers, and the shortest contact between those is Se–Se at 3.23 Å.", "No lower state came from starting with parallel or opposed spins."]}, "run_times": {"relaxation_and_ground_state": ["The learned potential PET-MAD, first guess at the structure, which DFT may not use (6 atoms): 12 s on 4 vCPUs (AMD EPYC).", "r²SCAN+rVV10 single point, 4 runs (6 atoms): from 10 s (288 k-points, light settings) to 13 s (72 k-points, spin-polarised) on 4 vCPUs (AMD EPYC), summing to 45 s.", "r²SCAN+rVV10 single point, 8 runs (spin-polarised, light settings): from 7 s (6 atoms, 280 k-points) to 14 s (12 atoms, 144 k-points) on 16 vCPUs (AMD EPYC), summing to 83 s.", "r²SCAN+rVV10 relaxation, 2 runs (6 atoms): 11 s (280 k-points, 7 steps) and 21 s (700 k-points, 6 steps) on 16 vCPUs (AMD EPYC).", "r²SCAN+rVV10 single point with band energies (6 atoms, 336 k-points, bands at 484 k-points): 12 s on 16 vCPUs (AMD EPYC).", "r²SCAN+rVV10 single point with density of states (6 atoms, 160 k-points, 1,280-point k-mesh for the density of states): 9 s on 16 vCPUs (AMD EPYC).", "r²SCAN+rVV10+SOC single point with density of states (6 atoms, 160 k-points, 1,280-point k-mesh for the density of states): 25 s on 16 vCPUs (AMD EPYC).", "Together these used 47 vCPU-minutes."]}}